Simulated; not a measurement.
{"material": "amorphous AlSmO₃ on InGaAs₂", "family": "amorphous insulators on silicon, germanium and other cubic channels", "design": {"channel": "InGaAs2", "host": "Sm", "guest": "Al", "share": 0.5, "nitrogen": 0}, "what": "one cell of amorphous AlSmO₃", "formula": "Al21Sm21O63", "method": "Quenched from the melt with the learned potential PET-MAD, which also gave the vibrations, and relaxed with its cell in r²SCAN (our DFT code). The gap with vibrations is from one snapshot, so its difference from the gap at rest is noisy. A gap is at Γ. It passes over one filled level for every 20 anions, and up to as many empty ones that are spread over fewer than ten atoms. The optical permittivity is from r²SCAN in VASP.", "check_against_measurements": {"summary": "This method failed its check, against internal photoemission from one group on 12 channels and photoemission from seven groups on silicon. Between channels, a change in the insulator's conduction edge over the channel's valence edge was 0.68 eV off (root mean square), where 0.5 was allowed and predicting no change gives 0.70. A change of insulator was 0.69 eV off for electrons, against 0.64, and 0.87 for holes, against 0.92. Without silica, both were about twice as far off as predicting no change. Against internal photoemission, the conduction edges of insulators other than silica lay 0.5 eV too low on silicon, on average, and 0.5 eV too high on germanium. Barriers for holes were 0.7 eV too high on average, and Al₂O₃'s and HfO₂'s on silicon 0.9 to 2.3 eV too high. Nine of the alloy channels weren't compared, SiGe among them. The channel's gap, which the barrier for electrons subtracts, is unchecked, as are the density, the permittivity and the bonds.", "properties": {}}, "known_limit": "Where our DFT code holds a lanthanide's 4f shell in the core, it uses pslibrary's PAW files with an added f projector. That projector was set by agreement with VASP, so a repeat in VASP isn't wholly independent.", "caveats": ["The learned potential treated Sm as Y. DFT has Sm with its 4f shell in the core, so the edges leave out any 4f levels.", "By our own rule, a cell is partly crystallised if its cations' strongest Bragg peak is over half a perfect crystal's. Glassy ones have 0.15 to 0.4 of it, and some lie between.", "The hybrid's gaps of these glasses can miss those of real films by about 2 eV either way. Silica's is 9.9 eV against a measured 8.9 (Afanas'ev and Stesmans, 2000)."], "quench_ps": 13.8, "partly_crystallised": false, "density_g_cm3": 5.459, "optical_permittivity_zz": 3.401, "gap_ev": {"r2scan": 4.557, "hse06": 5.577, "dielectric_dependent_pbe0": 6.73, "dielectric_dependent_pbe0_with_vibrations": 6.413}, "cations": {"Al": {"anions_around": 4.238, "median_bond_angstrom": 1.777}, "Sm": {"anions_around": 6.857, "median_bond_angstrom": 2.407}}, "largest_force_left_ev_angstrom": 0.027, "structure_from_learned_potential": {"lattice_angstrom": [[11.107, 0.0, 0.0], [0.0, 11.107, 0.0], [0.0, 0.0, 11.107]], "sites_fractional": [["O", 0.3159, 0.9026, 0.3832], ["Al", 0.7155, 0.0066, 0.0146], ["Al", 0.207, 0.7791, 0.0778], ["Sm", 0.6619, 0.9641, 0.5051], ["Al", 0.3339, 0.8748, 0.5353], ["O", 0.8545, 0.1992, 0.7399], ["O", 0.9906, 0.1594, 0.0414], ["Al", 0.3417, 0.4292, 0.3078], ["O", 0.8183, 0.8439, 0.4698], ["O", 0.3708, 0.3356, 0.1812], ["Al", 0.9061, 0.9635, 0.3794], ["O", 0.233, 0.8312, 0.929], ["O", 0.3897, 0.5695, 0.7777], ["Al", 0.4148, 0.5579, 0.9432], ["O", 0.2078, 0.3388, 0.376], ["O", 0.608, 0.1138, 0.3786], ["O", 0.444, 0.9768, 0.5786], ["O", 0.1054, 0.469, 0.1353], ["O", 0.8386, 0.0812, 0.4675], ["Al", 0.7256, 0.4153, 0.8823], ["O", 0.2649, 0.5541, 0.3831], ["O", 0.736, 0.6819, 0.1315], ["Al", 0.2586, 0.2335, 0.4846], ["O", 0.9559, 0.586, 0.2958], ["O", 0.7282, 0.1539, 0.0762], ["O", 0.0711, 0.7011, 0.7606], ["O", 0.1129, 0.0167, 0.8558], ["Sm", 0.0664, 0.266, 0.2383], ["O", 0.841, 0.9112, 0.2411], ["O", 0.374, 0.1547, 0.4155], ["O", 0.6402, 0.3616, 0.2478], ["Sm", 0.5218, 0.2285, 0.5246], ["Sm", 0.7669, 0.2305, 0.3371], ["Sm", 0.4551, 0.0239, 0.2902], ["O", 0.8739, 0.3522, 0.9263], ["O", 0.3367, 0.8612, 0.1467], ["O", 0.334, 0.2839, 0.6262], ["O", 0.7284, 0.5196, 0.7684], ["Sm", 0.0768, 0.4948, 0.4454], ["O", 0.2106, 0.8872, 0.6376], ["Al", 0.5754, 0.4723, 0.343], ["Sm", 0.7635, 0.4975, 0.5717], ["O", 0.1849, 0.5093, 0.6261], ["O", 0.4459, 0.1144, 0.0974], ["O", 0.4051, 0.0618, 0.8128], ["O", 0.7316, 0.7644, 0.8778], ["Sm", 0.7911, 0.4997, 0.187], ["Al", 0.3139, 0.204, 0.115], ["O", 0.0441, 0.9032, 0.4279], ["Sm", 0.9559, 0.2056, 0.5647], ["Sm", 0.2742, 0.3604, 0.8094], ["Al", 0.5105, 0.9734, 0.7233], ["O", 0.1781, 0.7223, 0.2301], ["O", 0.533, 0.6571, 0.9617], ["Sm", 0.5516, 0.3064, 0.0652], ["Sm", 0.3805, 0.5302, 0.5666], ["O", 0.6442, 0.8692, 0.6798], ["Al", 0.9555, 0.3143, 0.7971], ["O", 0.2787, 0.6114, 0.0052], ["O", 0.8782, 0.3188, 0.1827], ["Sm", 0.2331, 0.0686, 0.7108], ["Sm", 0.5849, 0.6754, 0.7545], ["O", 0.9597, 0.6079, 0.5705], ["O", 0.6915, 0.0244, 0.8567], ["O", 0.578, 0.5712, 0.5857], ["Sm", 0.1605, 0.9528, 0.2792], ["Al", 0.6543, 0.7442, 0.0147], ["O", 0.6429, 0.2812, 0.8592], ["O", 0.2159, 0.1298, 0.211], ["Al", 0.8566, 0.2455, 0.0463], ["O", 0.6138, 0.107, 0.6576], ["O", 0.9816, 0.0785, 0.2688], ["Al", 0.9423, 0.9868, 0.1358], ["Al", 0.0646, 0.6185, 0.1923], ["Sm", 0.2721, 0.7357, 0.7635], ["Al", 0.1353, 0.5404, 0.9949], ["Al", 0.7034, 0.1644, 0.7749], ["Al", 0.1048, 0.1508, 0.9328], ["O", 0.4506, 0.8349, 0.7982], ["O", 0.1079, 0.4754, 0.8552], ["O", 0.0568, 0.6763, 0.0376], ["Sm", 0.729, 0.7583, 0.31], ["Al", 0.7576, 0.8908, 0.7895], ["O", 0.6047, 0.8974, 0.0509], ["O", 0.7058, 0.3229, 0.5028], ["Sm", 0.9904, 0.804, 0.5893], ["O", 0.1414, 0.1479, 0.5464], ["O", 0.4576, 0.3996, 0.4279], ["O", 0.4649, 0.5538, 0.262], ["O", 0.0784, 0.906, 0.1035], ["Al", 0.05, 0.546, 0.7064], ["O", 0.0961, 0.2397, 0.7959], ["O", 0.9566, 0.4076, 0.671], ["O", 0.3634, 0.7218, 0.5455], ["O", 0.5648, 0.8558, 0.3524], ["Sm", 0.0174, 0.849, 0.9044], ["O", 0.2372, 0.2247, 0.9772], ["O", 0.8626, 0.949, 0.0037], ["Sm", 0.3656, 0.7172, 0.3109], ["Sm", 0.4116, 0.937, 0.9742], ["O", 0.9613, 0.3237, 0.4092], ["O", 0.9038, 0.8956, 0.7385], ["O", 0.6842, 0.4471, 0.0287], ["O", 0.7074, 0.5596, 0.3673], ["O", 0.4182, 0.401, 0.9434]]}, "structure_after_r2scan": {"lattice_angstrom": [[11.217, -0.307, -0.13], [-0.307, 11.283, 0.032], [-0.13, 0.032, 11.383]], "sites_fractional": [["O", 0.2948, 0.8976, 0.3911], ["Al", 0.7293, 0.0091, 0.0198], ["Al", 0.2128, 0.823, 0.1095], ["Sm", 0.6511, 0.9607, 0.5077], ["Al", 0.3269, 0.8685, 0.5398], ["O", 0.8508, 0.2069, 0.7382], ["O", 0.9982, 0.1854, 0.0311], ["Al", 0.3474, 0.4289, 0.3069], ["O", 0.8052, 0.838, 0.4794], ["O", 0.3661, 0.3416, 0.1796], ["Al", 0.892, 0.9562, 0.3923], ["O", 0.2337, 0.8178, 0.9551], ["O", 0.4153, 0.5681, 0.767], ["Al", 0.4194, 0.5531, 0.9293], ["O", 0.2116, 0.3367, 0.3768], ["O", 0.5979, 0.1157, 0.3804], ["O", 0.4433, 0.9705, 0.5783], ["O", 0.1173, 0.4578, 0.1108], ["O", 0.8268, 0.0767, 0.4636], ["Al", 0.7292, 0.4145, 0.8747], ["O", 0.2725, 0.5472, 0.3826], ["O", 0.7241, 0.6887, 0.1347], ["Al", 0.2616, 0.2472, 0.4923], ["O", 0.9853, 0.565, 0.2841], ["O", 0.7322, 0.1553, 0.0745], ["O", 0.0631, 0.6913, 0.7705], ["O", 0.1218, 0.0128, 0.8747], ["Sm", 0.0686, 0.2817, 0.2185], ["O", 0.8428, 0.8905, 0.2584], ["O", 0.3513, 0.1466, 0.4234], ["O", 0.6426, 0.3647, 0.2367], ["Sm", 0.5245, 0.224, 0.5273], ["Sm", 0.7696, 0.2295, 0.3265], ["Sm", 0.4416, 0.0259, 0.2839], ["O", 0.868, 0.3494, 0.9176], ["O", 0.3541, 0.8794, 0.1594], ["O", 0.3364, 0.3025, 0.6224], ["O", 0.7325, 0.5182, 0.7625], ["Sm", 0.0787, 0.4911, 0.4451], ["O", 0.2078, 0.8817, 0.6415], ["Al", 0.5823, 0.4654, 0.3343], ["Sm", 0.7693, 0.4977, 0.5659], ["O", 0.1901, 0.5221, 0.6451], ["O", 0.4378, 0.1232, 0.0944], ["O", 0.4099, 0.0598, 0.807], ["O", 0.7337, 0.7737, 0.8881], ["Sm", 0.8, 0.5099, 0.1739], ["Al", 0.3105, 0.2117, 0.1064], ["O", 0.0287, 0.9226, 0.4539], ["Sm", 0.951, 0.2046, 0.5671], ["Sm", 0.2662, 0.3755, 0.8085], ["Al", 0.5074, 0.9714, 0.7222], ["O", 0.2051, 0.6945, 0.1958], ["O", 0.522, 0.6666, 0.9667], ["Sm", 0.5559, 0.3059, 0.0544], ["Sm", 0.3913, 0.528, 0.5629], ["O", 0.6447, 0.8766, 0.6909], ["Al", 0.9612, 0.3241, 0.7956], ["O", 0.2606, 0.5654, 0.9269], ["O", 0.8772, 0.3246, 0.1711], ["Sm", 0.2304, 0.066, 0.7197], ["Sm", 0.5949, 0.6763, 0.7516], ["O", 0.9642, 0.6063, 0.5684], ["O", 0.7112, 0.0299, 0.8649], ["O", 0.5897, 0.5861, 0.5736], ["Sm", 0.1627, 0.0351, 0.3625], ["Al", 0.6502, 0.751, 0.0174], ["O", 0.6422, 0.2795, 0.8544], ["O", 0.2092, 0.1379, 0.1972], ["Al", 0.8602, 0.2489, 0.0386], ["O", 0.6131, 0.1038, 0.6663], ["O", 0.9728, 0.0784, 0.272], ["Al", 0.948, 0.9624, 0.1636], ["Al", 0.082, 0.5986, 0.1726], ["Sm", 0.2718, 0.7195, 0.7716], ["Al", 0.1123, 0.5318, 0.971], ["Al", 0.7055, 0.165, 0.7803], ["Al", 0.1035, 0.1541, 0.9291], ["O", 0.4481, 0.8368, 0.7981], ["O", 0.0653, 0.4553, 0.8428], ["O", 0.0265, 0.645, 0.0301], ["Sm", 0.7045, 0.7483, 0.3179], ["Al", 0.7601, 0.8986, 0.7978], ["O", 0.6117, 0.9024, 0.0507], ["O", 0.707, 0.3201, 0.4954], ["Sm", 0.9859, 0.804, 0.6038], ["O", 0.1431, 0.1497, 0.5403], ["O", 0.4645, 0.3929, 0.4195], ["O", 0.4768, 0.5593, 0.272], ["O", 0.0803, 0.8951, 0.1301], ["Al", 0.0441, 0.5438, 0.7017], ["O", 0.0896, 0.2311, 0.7876], ["O", 0.9586, 0.4011, 0.655], ["O", 0.3609, 0.7215, 0.5473], ["O", 0.5474, 0.8567, 0.353], ["Sm", 0.0145, 0.8352, 0.923], ["O", 0.2404, 0.2303, 0.9666], ["O", 0.8722, 0.953, 0.0274], ["Sm", 0.3695, 0.7211, 0.3158], ["Sm", 0.4184, 0.9392, 0.974], ["O", 0.9623, 0.3176, 0.403], ["O", 0.9054, 0.8949, 0.7531], ["O", 0.6904, 0.4568, 0.0137], ["O", 0.7194, 0.5501, 0.3622], ["O", 0.4287, 0.4016, 0.9367]]}, "run_times": ["r²SCAN and HSE06 on the channel's crystal in our DFT code (8 atoms): 279 s on 16 vCPUs (AMD EPYC).", "melt, quench and vibrations of the glass with PET-MAD, 6 runs (105 atoms): 2,243 to 2,611 s each on 4 vCPUs (AMD EPYC).", "r²SCAN relaxation of the glass in our DFT code, 6 runs (105 atoms): 200 to 678 s each on 16 vCPUs (AMD EPYC, Intel Xeon).", "levels of the glass in our DFT code, once with HSE06 and twice with dielectric-dependent PBE0, 6 runs (105 atoms): 163 to 250 s each on 16 vCPUs (AMD EPYC).", "melt and quench of the insulator on the channel with PET-MAD, 10 runs (250 atoms): 831 to 1,536 s each on 16 vCPUs (AMD EPYC, Intel Xeon).", "r²SCAN relaxation of the stack in our DFT code, 10 runs (250 atoms): 314 to 713 s each on 16 vCPUs (AMD EPYC, Intel Xeon)."]}